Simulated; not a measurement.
{"formula": "Sc2SiO4(CO3)", "space_group": "P-1", "property": "large polarons", "method": {"name": "r²SCAN, by Fröhlich's model and Feynman's solution of it, from the band masses, the Born charges and the vibrations at Γ", "program": "dft", "known_error": "In our tests on six simple semiconductors and halides, the electrons' coupling lay within 20% of the value that follows from measurements in five (listed by Devreese, arXiv:cond-mat/0004497) and was half of it in CuCl (whose measured phonon we took from memory), and holes, edges of d or f bands and compounds of Pb, Bi or Po weren't tested."}, "notes": ["Masses are in electron masses, at the polar phonons' energy from each band edge, and α is the Fröhlich coupling. The model leaves out short-range forces, which can trap a carrier whatever its α.", "Here k is in the reciprocal vectors of the cell that is given.", "The remaining notes are on the crystal's structure and ground state.", "The gap in r²SCAN is typically 20 to 30% too narrow, by our tests."], "caution": "Some of these results are doubtful; see the notes after them.", "values": {"electron_frohlich_coupling": 6.38, "electron_polaron_binding_meV": null, "electron_polaron_mass_m_e": null, "hole_frohlich_coupling": 6.46, "hole_polaron_binding_meV": null, "hole_polaron_mass_m_e": null, "mean_longitudinal_polar_phonon_meV": 76}, "structure": {"cell": {"a": 6.194, "b": 6.33, "c": 6.38, "alpha": 94.26, "beta": 94.84, "gamma": 116.1}, "sites": [["Sc", "2i", 0.25, 0.3091, 0.0831], ["Sc", "2i", 0.2506, 0.8229, 0.3289], ["Si", "2i", 0.2321, 0.751, 0.8388], ["C", "2i", 0.3012, 0.2645, 0.5798], ["O", "2i", 0.0406, 0.4599, 0.2325], ["O", "2i", 0.1461, 0.2491, 0.7033], ["O", "2i", 0.1722, 0.913, 0.019], ["O", "2i", 0.2314, 0.1663, 0.3838], ["O", "2i", 0.358, 0.9003, 0.652], ["O", "2i", 0.4042, 0.6497, 0.9541], ["O", "2i", 0.4726, 0.6296, 0.3529]], "relaxed_in": "r²SCAN", "starting_structure": "a guess, made by putting other elements into another crystal's structure, and relaxing or resizing it with learned potentials"}, "ground_state": {"method": "r²SCAN", "program": "dft", "energy_above_hull_meV_per_atom": 4, "magnetic_order": "none"}, "notes_on_the_results": {"notes": ["ε∞ is 3.74 and ε₀ is 12.9, and 1/ε∞ − 1/ε₀, as a mean over directions, is 0.190. The longitudinal polar modes that screen most lie between 45 and 182 meV. One mean stands for them only roughly.", "Electrons, at the zone-boundary point k = (0.5, 0, 0): the conductivity mass is 4.7, and α uses ⟨√m⟩² = 5.9. Summed over the polar modes, α is 6.38, and with a mean phonon of 76 meV the length √(ħ/2mω) is 2.9 Å. The polaron is bound by 552 meV, and its mass is 230. With the band's anisotropy, the coupling is taken to add to the polaron's mass as α = 8.64 would in a round band. By direction and band, the masses run from about 2.3 to 47 or more, so one mass stands for them only roughly. The polaron's binding and mass count as no value, since so strongly coupled a carrier may well trap itself and hop, which a large polaron's model doesn't describe.", "Holes, at the zone-boundary point k = (0, 0.5, −0.5): the conductivity mass is 5.2, and α uses ⟨√m⟩² = 6.1. Summed over the polar modes, α is 6.46, and with a mean phonon of 77 meV the length √(ħ/2mω) is 2.8 Å. The polaron is bound by 562 meV, and its mass is 140. With the band's anisotropy, the coupling is taken to add to the polaron's mass as α = 7.78 would in a round band. By direction and band, the masses run from about 2.7 to 12 or more, so one mass stands for them only roughly. The polaron's binding and mass count as no value, since so strongly coupled a carrier may well trap itself and hop, which a large polaron's model doesn't describe."]}, "run_times": {"this_property": ["r²SCAN DFPT Γ-point phonons, permittivity and Born charges with their ground state (22 atoms, 48 k-points, further k-points of its own for the field's response): 25 s on 16 vCPUs (AMD EPYC).", "r²SCAN single point with band energies, 2 runs (22 atoms, 48 k-points, bands at 189 k-points): 6 to 13 s each on 16 vCPUs.", "Together these used 12 vCPU-minutes."]}}